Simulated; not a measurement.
{"formula": "YFeO3", "space_group": "Pnma", "property": "the electronic and static permittivities, Born charges and optical vibrations at Γ", "method": {"name": "the dielectric response, starting from the crystal as relaxed in r²SCANh", "program": "our DFT code", "run_in": "PBEsol+U", "as_run": ["Perturbation theory here doesn't take r²SCANh with spin, so the crystal was relaxed again in PBEsol+U, with a U of 3.5 eV on Fe. Its cell is then 0.1% smaller, and its gap on the k-mesh is 2.04 eV."], "in_general": "Perturbation theory gives the electronic permittivity and Born charges, without dispersion corrections. Where it can't take the ground state's functional, the crystal is relaxed in another. Harmonic vibrations give the ions' part. Against measurements, r²SCAN's electronic permittivity was typically 5% off (HSE06's 2%), at worst 31% high or 66% low, and the top frequency 3%. Across 120 crystals, r²SCAN's static permittivity was typically 4% off below 20, and 21% above. Our DFT code gives the electrons' response and force constants. A repeat uses VASP. Our own scripts take slopes where VASP gives only forces or Berry phases, impose symmetry and sum rules, find the modes, and apply Gonze and Lee's formulas.", "caveats": ["In our tests on other crystals, without a U, PBEsol's electronic permittivity was typically 10% above measurement, and more at narrow gaps."]}, "notes": ["Our DFT code calculated the response to a field and the vibrations at Γ by perturbation theory in PBEsol+U, for the relaxed crystal, in its magnetic order."], "structure": {"cell": {"a": 5.585, "b": 7.591, "c": 5.266}, "sites": [["Y", "4c", 0.0691, 0.25, 0.4812], ["Fe", "4a", 0, 0, 0], ["O", "4c", 0.4601, 0.25, 0.6113], ["O", "8d", 0.1957, 0.5572, 0.6931]], "relaxed_in": "r²SCANh", "starting_structure": "a measured one from the Crystallography Open Database"}, "values": {"electronic_permittivity": 6.41, "static_permittivity": 27.6, "refractive_index": 2.532, "birefringence": 0.08, "lowest_optical_vibration_at_Γ_in_cm⁻¹": 91, "highest_vibration_at_Γ_without_the_longitudinal_shift_in_cm⁻¹": 622, "highest_vibration_at_Γ_with_the_longitudinal_shift_in_cm⁻¹": 627}, "notes_on_the_results": {"notes": ["Perturbation theory here doesn't take r²SCANh with spin, so the crystal was relaxed again in PBEsol+U, with a U of 3.5 eV on Fe. Its cell is then 0.1% smaller, and its gap on the k-mesh is 2.04 eV. In our tests on other crystals, without a U, PBEsol's electronic permittivity was typically 10% above measurement, and more at narrow gaps.", "Electronic permittivity ε∞, with the ions held: 6.65 along a, 6.24 along b and 6.35 along c, with a mean of 6.41. Well below the gap and above the vibrations, the mean gives a refractive index of 2.532, and the birefringence is 0.080.", "Born charges in e, as means over directions: Y +3.85, Fe +4.07, O1 −2.65 (principal values −3.27, −2.77 and −1.92), O2 −2.63 (principal values −3.44, −2.34 and −2.12).", "Static permittivity, with the ions free and the cell held: 25.9 along a, 29.1 along b and 27.6 along c, with a mean of 27.6. Of the 21.1 that the ions add to the mean, 3.10 comes from the vibration at 310 cm⁻¹ (kinetic energy 53% Fe and 45% O), 2.85 from that at 246 cm⁻¹ (66% Fe and 31% O) and 2.37 from that at 234 cm⁻¹ (55% O, 35% Fe and 10% Y). The lowest vibration that adds 0.1 or more is at 135 cm⁻¹ (63% Y and 32% Fe), and adds 0.11. The polar vibrations' mean frequency, weighted by what each adds and taken over inverse squares, is 231 cm⁻¹.", "Optical vibrations at Γ, without the longitudinal shift, run from 91 to 622 cm⁻¹, and number 57. The lowest one's kinetic energy is 59% Y, 24% O and 17% Fe, and the highest one's 100% O. With the field that a long polar wave brings, the highest frequency in any direction is 627 cm⁻¹, and that vibration's kinetic energy is 79% O and 13% Fe."]}, "run_times": {"this_calculation": ["Our DFT code, PBEsol+U single point (20 atoms, 54 k-points, spin-polarised): 16 s on 4 vCPUs (AMD EPYC).", "Our DFT code, PBEsol+U single point (20 atoms, 180 k-points, spin-polarised): 13 s on 16 vCPUs (AMD EPYC).", "Our DFT code, PBEsol+U relaxation (20 atoms, 54 k-points, spin-polarised, 7 steps): 44 s on 16 vCPUs (Intel Xeon).", "Our DFT code, PBEsol+U single point with band energies, 2 runs (20 atoms, 180 k-points, spin-polarised): 15 s (bands at 5 k-points) and 18 s (bands at 102 k-points) on 16 vCPUs (AMD EPYC).", "Our DFT code, PBEsol+U DFPT Γ-point phonons, permittivity and Born charges with their ground state (20 atoms, 72 k-points, 288-point k-mesh for the field's response in a reduced basis, spin-polarised): 16 min on 16 vCPUs (AMD EPYC).", "Together these used 4.7 vCPU-hours."]}}